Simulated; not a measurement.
{"formula": "Cu2InGaTe2Se2", "space_group": "C2", "property": "point defect", "of": {"defect": "Mg on Cu's site", "site": ["Cu", "2b", 0, 0.2748, 0.5]}, "method": {"name": "HSE06 supercell at one k-point, with the atoms held where r²SCAN+rVV10 left them after a search in PBEsol, and corrected for its size", "program": "VASP 6.6.1, with our DFT code for the band gap and the permittivities, and pydefect 0.10.1 for the correction", "known_error": "Twenty donors' levels were 0.13 eV from measured ones on average, but the eight deeper than 0.1 eV were 0.3 off and the worst 1.2."}, "notes": ["Only the nearest neighbours are listed, so longer bonds may be left out.", "A shallow level's depth isn't the hybrid's own, since the model takes its mass and permittivity from the study in r²SCAN.", "The remaining notes are on the crystal's structure and ground state.", "r²SCAN+rVV10 puts Cu's and Ag's filled d levels too high, so such a compound's gap is typically 0.6 to 1.1 eV too narrow, and can close.", "With spin–orbit coupling a gap in r²SCAN+rVV10 is usually too narrow, so it needn't be nearer the real one than the gap without."], "caution": "Some of these results are doubtful; see the notes after them.", "values": {"host_band_gap_eV": 0.97, "stable_charges": [1, 0], "transition_levels": [{"charges": "+1/0", "above_valence_band_eV": 0.97, "below_conduction_band_eV": 0.0, "kind": "shallow donor"}]}, "structure": {"cell": {"a": 8.336, "b": 11.744, "c": 5.893, "beta": 134.89}, "sites": [["Cu", "2a", 0, 0, 0], ["Cu", "2b", 0, 0.2748, 0.5], ["In", "2a", 0, 0.5055, 0], ["Ga", "2b", 0, 0.769, 0.5], ["Te", "4c", 0.2236, 0.1433, 0.9858], ["Se", "4c", 0.2354, 0.8826, 0.4725]], "relaxed_in": "r²SCAN+rVV10", "starting_structure": "a calculated one from the Materials Project"}, "ground_state": {"method": "r²SCAN+rVV10", "program": "our DFT code", "energy_above_hull_meV_per_atom": 34, "magnetic_order": "none"}, "notes_on_the_results": {"notes": ["Charges from +1 to −1 were calculated, in a supercell of 48 atoms whose images lie 11.0 Å apart. There, at one mean-value k-point, away from Γ, VASP relaxed twelve defect structures with PBEsol, and then, with r²SCAN+rVV10, the best at each charge that the defect held. A relaxation stops, often at its first step in the second functional, once it is predicted to gain under 4 meV more in the first or 8 meV in the second, and that gain is counted. One that runs out of steps may have up to 50 meV left. The size correction (after Kumagai and Oba) uses a static permittivity of 12.0 to 12.6 by axis, from our DFT code's perturbation theory with r²SCAN. That functional gives this crystal a direct gap of only 0.38 eV, so the permittivity is a rough one, from a coarse k-mesh that avoids the points of high symmetry. Of two sites it is on the one that is lowest at a charge of +1, by 0.05 eV in PBEsol. Its other charges were started only there, and on another site its levels may differ.", "VASP then ran HSE06 on two of the defect's structures and on the perfect cell, with the atoms held. Those are the states that were stable in r²SCAN or might become so, and the hybrid hasn't tested any other charge. The valence-band top is the perfect cell's highest level, moved by r²SCAN's step from its k-point to the true top, and the gap of 1.0 eV is HSE06's by our DFT code. These values leave out spin–orbit coupling, which narrows the ground state's gap by 0.11 eV.", "As the Fermi level rises through the gap, the defect's charge goes from +1 to 0. (+1/0) is shallow: no deeper state of its electron was found, and a hydrogen-like model with a calculated band mass of 0.093 free-electron masses binds it by under 0.01 eV. No negative state was found to be stable in the gap.", "Counting from the valence-band top, the study from r²SCAN+rVV10's energies, in the same gap, has (+1/0) shallow, under 0.01 eV from the conduction-band bottom by a hydrogen-like model.", "At a charge of +1, it has 2 Se at 2.57 Å and 2 Te at 2.73 Å, where Cu had 2 Se at 2.45 Å and 2 Te at 2.55 Å.", "In HSE06 some of the charge is in a band at a charge of 0, so that state is left out.", "At a charge of −1 the extra electrons spread widely from each of the search's usual starting structures that settled in PBEsol, whose conduction band lies too low. So four distorted starting structures were relaxed again at a k-point where that band lies 0.31 eV higher. The lowest structure that kept those electrons localised was relaxed in r²SCAN+rVV10 at the usual k-point, and kept them there too.", "These further numbers aren't settled. A state at a charge of 0 isn't counted, since some of the charge is in a band. If it is counted, then by HSE06's own states, at +1 and 0, (+1/0) lies 0.70 eV inside the conduction band. The energy of so spread an electron depends on the cell. At its one k-point, the perfect crystal's lowest empty level lies 0.95 eV above the conduction-band bottom, and the electron gains up to 0.11 eV by exchange with itself."]}, "run_times": {"this_property": ["Our DFT code, r²SCAN single point, 2 runs (8 atoms): 21 s (48 k-points) and 23 s (200 k-points) on 4 vCPUs.", "Our DFT code, r²SCAN single point with band energies (8 atoms, 128 k-points, bands at 180 k-points): 18 s on 16 vCPUs (AMD EPYC).", "Our DFT code, r²SCAN single point with band energies, 2 runs (8 atoms): 15 s (128 k-points, bands at 5 k-points) and 19 s (112 k-points, bands at 4 k-points) on 4 vCPUs.", "Our DFT code, HSE06 single point with band energies (8 atoms, 75 k-points, bands at 2 k-points): 2.3 min on 16 vCPUs (AMD EPYC).", "Our DFT code, HSE06 single point (8 atoms, 75 k-points): 77 s on 16 vCPUs (AMD EPYC).", "Our DFT code, r²SCAN DFPT permittivity and Born charges with their ground state (8 atoms, 45 k-points): 8.3 min on 4 vCPUs (Intel Xeon 6975P-C).", "Our DFT code, r²SCAN DFPT Γ-point phonons with their ground state (8 atoms, 45 k-points): 45 min on 4 vCPUs (Intel Xeon 6975P-C).", "pydefect, finite-size charge corrections, 13 runs: 2 to 3 s each on 4 vCPUs (AMD EPYC), summing to 29 s.", "Its runs, timed or not, include those on the perfect crystal, and the semilocal search for the defect's structures."]}}